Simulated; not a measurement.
{"formula": "BaZnMo2O8", "space_group": "P-3m1", "property": "phonon spectrum", "method": {"name": "harmonic phonons by finite displacements in r²SCAN", "program": "Our DFT code for the forces and phonopy 4.13 for the interpolation, with our own scripts for the force constants and sums", "known_error": "In our tests of r²SCAN, 11 of 136 crystals with a measured structure had an imaginary mode, and in 7 crystals whose lowest mode was at 20i to 73i cm⁻¹, VASP's lay within 9 cm⁻¹ of it."}, "notes": ["The force constants are from frozen waves at 4 distinct wavevectors, on a superlattice that is at least 11 Å across.", "The LO–TO splitting is from Born charges and ε∞ found by perturbation theory in our DFT code with r²SCAN.", "The zone's boundary is listed only where a wave doubles the cell.", "The dispersion's lines are in the reciprocal axes of the conventional cell, and run from Γ up to the wave that doubles the primitive cell. A point with * is interpolated, which is least sure for the lowest branches, and can make a real mode imaginary. At ζ = 0 the longitudinal modes have their shift for that direction.", "A negative frequency is an imaginary one.", "The remaining notes are on the crystal's structure and ground state.", "In a wide-gap oxide of Ti, V, Nb, Ta, Mo or W, the gap in r²SCAN is typically 0 to 15% below the measured edge of absorption, by our tests."], "caution": "Some of these results are doubtful; see the notes after them.", "structure": {"cell": {"a": 5.728, "c": 7.118}, "sites": [["Ba", "1a", 0, 0, 0], ["Zn", "1b", 0, 0, 0.5], ["Mo", "2d", "1/3", "2/3", 0.2471], ["O", "2d", "1/3", "2/3", 0.0014], ["O", "6i", 0.1626, 0.8374, 0.3195]], "relaxed_in": "r²SCAN", "starting_structure": "a calculated one from the Alexandria database"}, "values": {"has_imaginary_modes": true, "most_imaginary_frequency_cm-1": -48, "most_imaginary_at": "A", "highest_frequency_cm-1": 973, "optical_frequencies_at_gamma_cm-1": [20, 20, 47, 93, 93, 108, 125, 125, 132, 143, 143, 147, 171, 171, 221, 310, 310, 333, 333, 339, 352, 352, 352, 352, 375, 807, 807, 843, 843, 864, 895, 948, 959], "frequencies_at_zone_boundary_cm-1": {"A": [-48, -48, 49, 56, 56, 72, 72, 84, 105, 107, 114, 114, 158, 158, 163, 182, 182, 227, 310, 310, 328, 328, 334, 334, 368, 371, 371, 384, 804, 804, 845, 845, 895, 922, 951, 957], "L": [-42, 49, 54, 76, 93, 94, 103, 118, 121, 131, 134, 167, 171, 172, 187, 190, 195, 211, 272, 293, 297, 323, 342, 343, 349, 355, 368, 375, 805, 845, 860, 866, 888, 930, 940, 959], "M": [12, 29, 49, 63, 72, 82, 97, 103, 129, 145, 151, 164, 166, 183, 186, 196, 198, 217, 274, 293, 297, 316, 329, 342, 353, 355, 369, 390, 807, 843, 857, 861, 882, 931, 940, 973]}, "dispersion_cm-1": {"(ζ, 0, 0)": {"ζ = 0": [0, 0, 0, 20, 37, 47, 93, 93, 108, 125, 125, 132, 143, 145, 147, 171, 221, 227, 310, 311, 333, 333, 339, 352, 352, 352, 360, 375, 807, 807, 843, 864, 895, 946, 948, 959], "ζ = 1/4*": [18, 30, 38, 51, 73, 77, 97, 106, 117, 121, 139, 145, 145, 161, 167, 175, 214, 222, 296, 306, 318, 321, 336, 342, 350, 361, 365, 381, 807, 827, 843, 870, 884, 938, 944, 968], "ζ = 1/2": [12, 29, 49, 63, 72, 82, 97, 103, 129, 145, 151, 164, 166, 183, 186, 196, 198, 217, 274, 293, 297, 316, 329, 342, 353, 355, 369, 390, 807, 843, 857, 861, 882, 931, 940, 973]}, "(ζ, ζ, 0)": {"ζ = 0": [0, 0, 0, 20, 37, 47, 93, 93, 108, 125, 125, 132, 143, 145, 147, 171, 221, 227, 310, 311, 333, 333, 339, 352, 352, 352, 360, 375, 807, 807, 843, 864, 895, 946, 948, 959], "ζ = 1/3*": [-9, 31, 31, 90, 94, 94, 110, 110, 140, 144, 146, 146, 178, 178, 182, 195, 195, 211, 284, 298, 298, 309, 333, 343, 343, 355, 355, 396, 829, 829, 862, 862, 874, 934, 934, 972], "ζ = 1/2": [12, 29, 49, 63, 72, 82, 97, 103, 129, 145, 151, 164, 166, 183, 186, 196, 198, 217, 274, 293, 297, 316, 329, 342, 353, 355, 369, 390, 807, 843, 857, 861, 882, 931, 940, 973]}, "(0, 0, ζ)": {"ζ = 0": [0, 0, 0, 20, 20, 47, 93, 93, 108, 125, 125, 143, 143, 147, 151, 171, 171, 231, 310, 310, 333, 333, 352, 352, 352, 352, 375, 378, 807, 807, 843, 843, 895, 922, 950, 959], "ζ = 1/4*": [-33, -33, 33, 33, 48, 49, 90, 90, 108, 114, 114, 128, 155, 155, 160, 175, 175, 229, 310, 310, 333, 333, 336, 336, 366, 366, 371, 382, 805, 805, 844, 844, 895, 922, 950, 958], "ζ = 1/2": [-48, -48, 49, 56, 56, 72, 72, 84, 105, 107, 114, 114, 158, 158, 163, 182, 182, 227, 310, 310, 328, 328, 334, 334, 368, 371, 371, 384, 804, 804, 845, 845, 895, 922, 951, 957]}}, "density_of_states": {"bin_width_cm-1": 50, "percent_of_modes": [6, 11, 14, 14, 3, 4, 14, 10, 0, 0, 0, 0, 0, 0, 0, 0, 7, 7, 6, 3], "percent_imaginary": 1.7}, "mean_frequency_cm-1": null, "zero_point_energy_meV_per_atom": null, "vibrational_entropy_J_per_K_mol_atoms": null, "isochoric_heat_capacity_J_per_K_mol_atoms": null}, "ground_state": {"method": "r²SCAN", "program": "our DFT code", "energy_above_hull_meV_per_atom": 33, "magnetic_order": "none"}, "notes_on_the_results": {"notes": ["There are imaginary modes at 2 of the 4 wavevectors that were calculated. The lowest calculated mode is 48i cm⁻¹ at A. It has 55% of its kinetic energy on Ba and 42% on O, and moves the atoms mostly perpendicular to c. O moves furthest. So the crystal would distort at 0 K, unless zero-point motion prevents it. Heat can make such a structure stable, which harmonic phonons can't show.", "The optical frequencies at Γ are without the shift of the longitudinal modes, which takes none above the highest.", "The sums over the modes don't count as values, since they need every mode to be real. With every imaginary mode, which is 1.7% of all, taken as a real one of the same size, the sums over the zone give a mean frequency of 351 cm⁻¹, a zero-point energy of 65.2 meV per atom, and at 298 K an entropy of 26.1 and a heat capacity of 19.1 J/(K·mol of atoms). The lowest gap in the spectrum runs from 231 to 272 cm⁻¹."]}, "run_times": {"this_property": ["Our DFT code, r²SCAN single point, 13 runs (12 atoms, 4×4×4 k-mesh): 8 to 14 s each on 4 vCPUs (AMD EPYC), summing to 2.7 min.", "Our DFT code, r²SCAN single point, 29 runs (24 atoms, 32 k-points): 5 to 13 s each on 16 vCPUs (AMD EPYC), summing to 4.7 min.", "Our DFT code, r²SCAN DFPT permittivity and Born charges with their ground state (12 atoms, 4×4×4 k-mesh, further k-points of its own for the field's response): 8 s on 16 vCPUs (AMD EPYC).", "phonopy, phonon spectrum and thermal properties from given force constants (12 atoms): 5 s on 4 vCPUs (AMD EPYC).", "phonopy, phonon density of states from given force constants (12 atoms): 3 s on 4 vCPUs (AMD EPYC).", "phonopy, phonon dispersion from given force constants (12 atoms): 2 s on 4 vCPUs (AMD EPYC).", "Together these used 89 vCPU-minutes."]}}